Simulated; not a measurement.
{"formula": "Cs2TlCd2Br7", "space_group": "I4/mmm", "property": "electric field gradients and quadrupole couplings", "method": {"name": "r²SCAN+rVV10", "program": "dft", "known_error": "In our tests on 74 crystals, 83 quadrupole couplings of various elements lay typically 10% from the measured ones, and within 25% four times in five, though small ones can be far off."}, "notes": ["The gradients are for atoms at rest. Vzz is the tensor's principal value of largest size. A coupling is the size of eQVzz/h, for the isotope's tabulated quadrupole moment Q (Stone, IAEA, INDC(NDS)-0833, 2021). A site's number counts its element's sites in the structure's order.", "Spin–orbit coupling is left out, which can move the gradients at and beside Tl. In our tests it moved some heavy elements' by next to nothing, and Bi's in Bi₂Se₃ by over half.", "We haven't compared a gradient at Tl with measurement, so the known error doesn't cover it.", "The remaining notes are on the crystal's structure and ground state.", "Without spin–orbit coupling, the gap in r²SCAN+rVV10 of a halide of Tl or Pb is typically about 10% too narrow."], "values": {"sites": {"Cs": {"Vzz_1e21_V_per_m2": -1.49, "asymmetry": 0.0, "isotope": "133Cs", "quadrupole_coupling_size_MHz": 0.124, "highest_NQR_line_MHz": 0.027}, "Tl": {"Vzz_1e21_V_per_m2": 0.063, "asymmetry": 0.0}, "Cd": {"Vzz_1e21_V_per_m2": -2.56, "asymmetry": 0.0}, "Br1": {"Vzz_1e21_V_per_m2": 24.9, "asymmetry": 0.0, "Vzz_axis": "along c (towards a neighbouring Cd)", "isotope": "79Br", "quadrupole_coupling_size_MHz": 186, "highest_NQR_line_MHz": 93.0}, "Br2": {"Vzz_1e21_V_per_m2": 17.2, "asymmetry": 0.0, "Vzz_axis": "along c (towards a neighbouring Cd)", "isotope": "79Br", "quadrupole_coupling_size_MHz": 128, "highest_NQR_line_MHz": 64.2}, "Br3": {"Vzz_1e21_V_per_m2": 23.1, "asymmetry": 0.06, "Vzz_axis": "at right angles to c (towards a neighbouring Cd)", "isotope": "79Br", "quadrupole_coupling_size_MHz": 173, "highest_NQR_line_MHz": 86.4}}}, "structure": {"cell": {"a": 5.463, "c": 28.105}, "sites": [["Cs", "4e", 0, 0, 0.1781], ["Tl", "2a", 0, 0, 0], ["Cd", "4e", 0, 0, 0.4016], ["Br", "2b", 0, 0, 0.5], ["Br", "4e", 0, 0, 0.3055], ["Br", "8g", 0, 0.5, 0.0896]], "relaxed_in": "r²SCAN+rVV10", "starting_structure": "a calculated one from the Alexandria database"}, "ground_state": {"method": "r²SCAN+rVV10", "program": "dft", "energy_above_hull_meV_per_atom": 43, "magnetic_order": "none"}, "notes_on_the_results": {"notes": ["By Löwdin's projections, Br1's p orbital along the axis of Vzz holds 1.78 electrons, and the two across it 1.91 each on average; Br2's p orbital along the axis of Vzz holds 1.77 electrons, and the two across it 1.88 each on average; Br3's p orbital along the axis of Vzz holds 1.79 electrons, and the two across it 1.88 each on average. These counts move charge from anions to cations, so they compare only between sites with like neighbours, and to about 0.03 electron. In our tests an imbalance of under 0.2 electron followed the gradient poorly."]}, "run_times": {"this_property": ["r²SCAN+rVV10 single point with electric field gradients (12 atoms, 100 k-points): 28 s on 4 vCPUs (Intel Xeon).", "r²SCAN+rVV10 single point (12 atoms, 100 k-points): 37 s on 4 vCPUs (Intel Xeon).", "Together these used 4.3 vCPU-minutes."]}}